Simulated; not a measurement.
{"series": "Ions by the loss of I from TaOₙI, in the gas", "what_changes": "the number of O ligands, n", "about": "These values are gathered from the members' own records, and the series may have further members that aren't given here. A pair of members is compared in the methods that have both. The methods disagree on it if two put it in opposite orders, each by more than any stated margin, and it's otherwise too close to tell if one is within that margin. Signs are counted likewise. A percentage is null where the mean size is within the margin. Agreement between methods doesn't show that they're right.", "quantities": [{"quantity": "the threshold at 0 K of dissociative attachment, with the electron on what is lost, in eV", "methods_and_checks": ["A threshold is the least energy that an electron has to bring for the parts at rest, with no barrier or resonance calculated, and a negative one means that the step gives out energy. Single points in PySCF, in a triple-zeta basis with diffuse functions (quadruple zeta for CCSD(T)), on ωB97X-D3(BJ) structures, with a shared spin–orbit shift and, unless the value is vertical, zero-point energy. A member may never have been made. Each ion has the lowest form that any start reached. Other isomers weren't searched for, and may lie lower. Thresholds of attachment aren't checked against measurements."], "members": [{"member": "e⁻ + TaI → Ta + I⁻", "note": "The methods disagree on the spin of TaI: the triplet is lower in ωB97M-V, by up to 0.12 eV. The relaxed TaI is taken as the quintet in every method. The spin–orbit shift, which is only rough for a transition metal's ions, is 0.26 eV for this value. Its own record has more doubts.", "PBE0-D3(BJ)": -0.18, "r²SCAN-D4": -0.05, "B2GP-PLYP-D3(BJ)": -0.42}, {"member": "e⁻ + TaOI → TaO + I⁻", "note": "The singlet of TaOI lies too close to its triplet to be sure of its spin.", "ωB97M-V": -0.19, "PBE0-D3(BJ)": 0.19, "r²SCAN-D4": 0.22, "B2GP-PLYP-D3(BJ)": 0.09, "CCSD(T)": -0.22}, {"member": "e⁻ + TaO2I → TaO2 + I⁻", "ωB97M-V": 0.25, "PBE0-D3(BJ)": 0.21, "r²SCAN-D4": 0.19, "B2GP-PLYP-D3(BJ)": 0.38, "CCSD(T)": 0.21}]}, {"quantity": "the threshold at 0 K of dissociative ionisation, in eV", "methods_and_checks": ["A threshold is the least energy that an electron has to bring for the parts at rest, with no barrier or resonance calculated, and a negative one means that the step gives out energy. Single points in PySCF, in a triple-zeta basis with diffuse functions (quadruple zeta for CCSD(T)), on ωB97X-D3(BJ) structures, with a shared spin–orbit shift and, unless the value is vertical, zero-point energy. A member may never have been made. Each ion has the lowest form that any start reached. Other isomers weren't searched for, and may lie lower. The check that follows covers only the members that are marked as within it. On 16 measured thresholds of dissociative ionisation (of halomethanes, three hydrides and three carbonyls), ωB97M-V is off by a mean of 0.25 eV (2.1%), which passes the limit of 3% that was set beforehand, as do its trends."], "members": [{"member": "e⁻ + TaI → Ta⁺ + I + 2 e⁻", "note": "The methods disagree on the spin of TaI: the triplet is lower in ωB97M-V, by up to 0.12 eV. The relaxed TaI is taken as the quintet in every method. The spin–orbit shift, which is only rough for a transition metal's ions, is 0.36 eV for this value. Its own record has more doubts.", "ωB97M-V": 9.89, "PBE0-D3(BJ)": 10.19, "r²SCAN-D4": 10.2, "B2GP-PLYP-D3(BJ)": 10.11, "CCSD(T)": 9.92}, {"member": "e⁻ + TaOI → TaO⁺ + I + 2 e⁻", "note": "The spin–orbit shift, which is only rough for a transition metal's ions, is 0.34 eV for this value. The singlet of TaOI lies too close to its triplet to be sure of its spin.", "ωB97M-V": 10.81, "PBE0-D3(BJ)": 10.95, "r²SCAN-D4": 11.0, "B2GP-PLYP-D3(BJ)": 10.89, "CCSD(T)": 10.72}, {"member": "e⁻ + TaO2I → TaO2⁺ + I + 2 e⁻", "ωB97M-V": 11.77, "PBE0-D3(BJ)": 11.89, "r²SCAN-D4": 11.93, "B2GP-PLYP-D3(BJ)": 11.86, "CCSD(T)": 11.7}], "agreement": {"margin": 0.05, "all methods": {"on_each_member's_sign": {"agree": 3, "disagree": 0}, "on_each_pair's_order": {"agree": 3, "disagree": 0}}, "PBE0-D3(BJ) against ωB97M-V": {"on_each_member's_sign": {"agree": 3, "disagree": 0}, "on_each_pair's_order": {"agree": 3, "disagree": 0}, "mean_difference": 0.187, "mean_absolute_difference_as_percent_of_the_mean_size": 1.7, "mean_absolute_difference_in_changes_between_members_as_percent_of_their_mean_size": 9.6}, "r²SCAN-D4 against ωB97M-V": {"on_each_member's_sign": {"agree": 3, "disagree": 0}, "on_each_pair's_order": {"agree": 3, "disagree": 0}, "mean_difference": 0.22, "mean_absolute_difference_as_percent_of_the_mean_size": 2.0, "mean_absolute_difference_in_changes_between_members_as_percent_of_their_mean_size": 8.0}, "B2GP-PLYP-D3(BJ) against ωB97M-V": {"on_each_member's_sign": {"agree": 3, "disagree": 0}, "on_each_pair's_order": {"agree": 3, "disagree": 0}, "mean_difference": 0.13, "mean_absolute_difference_as_percent_of_the_mean_size": 1.2, "mean_absolute_difference_in_changes_between_members_as_percent_of_their_mean_size": 7.4}, "CCSD(T) against ωB97M-V": {"on_each_member's_sign": {"agree": 3, "disagree": 0}, "on_each_pair's_order": {"agree": 3, "disagree": 0}, "mean_difference": -0.0433, "mean_absolute_difference_as_percent_of_the_mean_size": 0.6, "mean_absolute_difference_in_changes_between_members_as_percent_of_their_mean_size": 6.4}}}, {"quantity": "the threshold at 0 K of dissociative attachment, with the electron on what remains, in eV", "methods_and_checks": ["A threshold is the least energy that an electron has to bring for the parts at rest, with no barrier or resonance calculated, and a negative one means that the step gives out energy. Single points in PySCF, in a triple-zeta basis with diffuse functions (quadruple zeta for CCSD(T)), on ωB97X-D3(BJ) structures, with a shared spin–orbit shift and, unless the value is vertical, zero-point energy. A member may never have been made. Each ion has the lowest form that any start reached. Other isomers weren't searched for, and may lie lower. Thresholds of attachment aren't checked against measurements."], "members": [{"member": "e⁻ + TaI → Ta⁻ + I", "note": "The methods disagree on the spin of TaI: the triplet is lower in ωB97M-V, by up to 0.12 eV. The relaxed TaI is taken as the quintet in every method. The spin–orbit shift, which is only rough for a transition metal's ions, is 0.26 eV for this value. Its own record has more doubts.", "ωB97M-V": 2.4, "PBE0-D3(BJ)": 2.65, "r²SCAN-D4": 2.73, "B2GP-PLYP-D3(BJ)": 2.7, "CCSD(T)": 2.31}, {"member": "e⁻ + TaOI → TaO⁻ + I", "note": "The singlet of TaOI lies too close to its triplet to be sure of its spin. Its own record has more doubts.", "ωB97M-V": 1.95, "PBE0-D3(BJ)": 2.2, "r²SCAN-D4": 2.35, "B2GP-PLYP-D3(BJ)": 2.34, "CCSD(T)": 1.86}, {"member": "e⁻ + TaO2I → TaO2⁻ + I", "ωB97M-V": 0.87, "PBE0-D3(BJ)": 1.11, "r²SCAN-D4": 1.28, "B2GP-PLYP-D3(BJ)": 1.15, "CCSD(T)": 0.74}], "agreement": {"margin": 0.05, "all methods": {"on_each_member's_sign": {"agree": 3, "disagree": 0}, "on_each_pair's_order": {"agree": 3, "disagree": 0}}, "PBE0-D3(BJ) against ωB97M-V": {"on_each_member's_sign": {"agree": 3, "disagree": 0}, "on_each_pair's_order": {"agree": 3, "disagree": 0}, "mean_difference": 0.247, "mean_absolute_difference_as_percent_of_the_mean_size": 14.2, "mean_absolute_difference_in_changes_between_members_as_percent_of_their_mean_size": 0.7}, "r²SCAN-D4 against ωB97M-V": {"on_each_member's_sign": {"agree": 3, "disagree": 0}, "on_each_pair's_order": {"agree": 3, "disagree": 0}, "mean_difference": 0.38, "mean_absolute_difference_as_percent_of_the_mean_size": 21.8, "mean_absolute_difference_in_changes_between_members_as_percent_of_their_mean_size": 5.2}, "B2GP-PLYP-D3(BJ) against ωB97M-V": {"on_each_member's_sign": {"agree": 3, "disagree": 0}, "on_each_pair's_order": {"agree": 3, "disagree": 0}, "mean_difference": 0.323, "mean_absolute_difference_as_percent_of_the_mean_size": 18.6, "mean_absolute_difference_in_changes_between_members_as_percent_of_their_mean_size": 7.2}, "CCSD(T) against ωB97M-V": {"on_each_member's_sign": {"agree": 3, "disagree": 0}, "on_each_pair's_order": {"agree": 3, "disagree": 0}, "mean_difference": -0.103, "mean_absolute_difference_as_percent_of_the_mean_size": 5.9, "mean_absolute_difference_in_changes_between_members_as_percent_of_their_mean_size": 2.6}}}]}